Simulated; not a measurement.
{"formula": "Pb2MgUO6", "space_group": "P2_1/c", "property": "band gap", "method": {"name": "HSE06, without phonons or spin–orbit coupling, but for the values that name the coupling", "program": "dft", "known_error": "In our three tests on gaps that end in an empty f level, HSE06 without spin–orbit coupling lay 0 to 1.1 eV above the measured optical gap."}, "notes": ["The change that spin–orbit coupling makes to the gap is from HSE06 made self-consistent with it.", "Coordinates of k are in the reciprocal axes of the conventional cell."], "caution": "The crystal's structure or ground state is in some doubt; see the notes after the results.", "values": {"band_gap_eV": 2.77, "gap_type": "indirect", "valence_top_at": "zone-boundary point k = (0.5, 0.5, −0.5)", "conduction_bottom_at": "Γ", "least_direct_gap_eV": 2.81, "least_direct_gap_at": "zone-boundary point k = (0.5, 0.5, −0.5)", "band_gap_with_spin_orbit_eV": 2.54, "least_direct_gap_with_spin_orbit_eV": 2.58}, "structure": {"cell": {"a": 5.784, "b": 5.813, "c": 10.135, "beta": 124.03}, "sites": [["Pb", "4e", 0.2256, 0.0373, 0.7414], ["Mg", "2a", 0, 0, 0], ["U", "2d", 0.5, 0, 0.5], ["O", "4e", 0.1831, 0.0218, 0.2481], ["O", "4e", 0.2226, 0.7, 0.0196], ["O", "4e", 0.3253, 0.2154, 0.028]], "relaxed_in": "r²SCAN", "starting_structure": "a calculated one from the Materials Project"}, "ground_state": {"method": "r²SCAN", "program": "dft", "energy_above_hull_meV_per_atom": 40, "band_gap_eV": 1.47, "band_gap_with_spin_orbit_eV": 1.3, "magnetic_order": "none"}, "notes_on_the_results": {"notes": ["The remaining notes are on the crystal's structure and ground state.", "Started from a learned potential's guess instead, DFT relaxes the crystal into another form, with space group C2/m and 14.14 Å³ per atom, which is 5 meV per atom lower."]}, "run_times": {"this_property": ["HSE06 single point with band energies, 2 runs (20 atoms): 60 s (18 k-points, bands at 2 k-points) and 6.2 min (60 k-points, bands at 7 k-points) on 16 vCPUs (AMD EPYC).", "HSE06+SOC single point with band energies (20 atoms, 18 k-points, bands at 2 k-points): 5.6 min on 32 vCPUs (AMD EPYC).", "Together these used 4.9 vCPU-hours."]}}